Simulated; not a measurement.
{"formula": "Ba3ZnON2", "space_group": "P4/mmm", "property": "self-trapping of a carrier as a small polaron", "of": {"carrier": "hole"}, "method": {"name": "r²SCAN supercell at one k-point, searched from several distortions in PBEsol, with the carrier's self-interaction avoided by taking its energy from an orbital of the distorted, neutral cell and its forces from a run with a twentieth of it", "program": "VASP 6.6.1, with our DFT code for the permittivities", "known_error": "In 34 cases in oxides and halides, of which only three were free holes, it agreed with measurement on whether a carrier traps itself."}, "notes": ["A starting distortion around a single atom was calculated for N and O, and for no other element.", "Only a few of the crystal's bonds and sites were distorted, so a trap elsewhere isn't ruled out."], "structure": {"cell": {"a": 4.107, "c": 9.167}, "sites": [["Ba", "1a", 0, 0, 0], ["Ba", "2h", 0.5, 0.5, 0.2818], ["Zn", "1b", 0, 0, 0.5], ["O", "1c", 0.5, 0.5, 0], ["N", "2g", 0, 0, 0.3011]], "relaxed_in": "r²SCAN", "starting_structure": "a calculated one from the Materials Project"}, "values": {"trapping_energy_eV": 0.0}, "ground_state": {"method": "r²SCAN", "program": "our DFT code", "energy_above_hull_meV_per_atom": 9, "magnetic_order": "none"}, "notes_on_the_results": {"notes": ["The supercell has 56 atoms, and its images lie 11.6 Å apart. In that cell, at one mean-value k-point, away from Γ, VASP relaxed two starting distortions with PBEsol, in which none bound the hole, and then the likeliest of them with r²SCAN. In r²SCAN, at that k-point, the undistorted cell's highest filled orbital is 81% on N, 10% on Zn and 10% on Ba, counting only what lies within spheres about the atoms.", "No self-trapped hole was found. From the likeliest starting structure it spread too far to count as localised in both functionals, even when the forces that it exerts on the atoms were artificially increased. So the trapping energy is given as 0. A large polaron, wider than the cell, isn't ruled out.", "The remaining notes are on the crystal's structure and ground state.", "At its size, the gap in r²SCAN is typically 20 to 40% too narrow, by our tests, and can be under half the real one."]}, "run_times": {"this_property": ["Our DFT code, r²SCAN single point (7 atoms, 64 k-points): 7 s on 4 vCPUs (Intel Xeon).", "Our DFT code, r²SCAN DFPT Γ-point phonons, permittivity and Born charges with their ground state (7 atoms, 256 k-points, further k-points of its own for the field's response): 50 s on 16 vCPUs (AMD EPYC).", "Our DFT code, r²SCAN DFPT Γ-point phonons with their ground state (7 atoms, 968 k-points): 51 s on 16 vCPUs (AMD EPYC).", "pydefect, finite-size charge corrections: 2 s on 4 vCPUs (AMD EPYC)."]}}